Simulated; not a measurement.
{"formula": "K4Ti4OBr12", "space_group": "C2/m", "property": "electric field gradients and quadrupole couplings", "method": {"name": "r²SCAN+U+rVV10 (U = 1.4 eV on Ti)", "program": "dft", "known_error": "In our tests on 74 crystals, none a known magnet or with a U, 83 quadrupole couplings lay typically 10% from the measured ones, but small ones can be far off, and in four salts with nearly degenerate d orbitals Fe's Mössbauer splittings were mostly 1.6 to 3 times too large."}, "notes": ["The gradients are for atoms at rest. Vzz is the tensor's principal value of largest size. A coupling is the size of eQVzz/h, for the isotope's tabulated quadrupole moment Q (Stone, IAEA, INDC(NDS)-0833, 2021). A site's number counts its element's sites in the structure's order.", "The gradients are those of the magnetic state, whose order, uneven filling of the orbitals or slight distortion can give a site a gradient or an asymmetry that the structure's symmetry forbids. Where it makes a site's atoms differ, the largest is given. An NQR line leaves out the hyperfine field of that order, which would split it.", "The remaining notes are on the crystal's structure and ground state.", "The crystal's structure is within 0.1 Å of space group I4/m.", "In our tests on five chlorides and bromides, the gap in r²SCAN with a U was up to 1.5 eV too narrow.", "r²SCAN+U+rVV10 can choose the wrong magnetic order, or give one to a crystal that really has none.", "A U can give moments to a compound with one d electron that really has none, as it does the metal SrVO₃, and VO₂, whose ions really pair."], "caution": "The crystal's structure or ground state is in some doubt; see the notes after the results.", "values": {"sites": {"K1": {"Vzz_1e21_V_per_m2": -0.9, "asymmetry": 0.38, "isotope": "39K", "quadrupole_coupling_size_MHz": 1.31, "highest_NQR_line_MHz": 0.668}, "K2": {"Vzz_1e21_V_per_m2": -0.73, "asymmetry": 0.76, "isotope": "39K", "quadrupole_coupling_size_MHz": 1.06, "highest_NQR_line_MHz": 0.577}, "Ti1": {"Vzz_1e21_V_per_m2": -4.42, "asymmetry": 0.0, "isotope": "49Ti", "quadrupole_coupling_size_MHz": 26.4, "highest_NQR_line_MHz": 5.66}, "Ti2": {"Vzz_1e21_V_per_m2": -4.87, "asymmetry": 0.04, "isotope": "49Ti", "quadrupole_coupling_size_MHz": 29.1, "highest_NQR_line_MHz": 6.24}, "O": {"Vzz_1e21_V_per_m2": -2.7, "asymmetry": 0.06, "isotope": "17O", "quadrupole_coupling_size_MHz": 1.67, "highest_NQR_line_MHz": 0.5}, "Br1": {"Vzz_1e21_V_per_m2": 12.1, "asymmetry": 0.61, "Vzz_axis": "towards a neighbouring Ti", "isotope": "79Br", "quadrupole_coupling_size_MHz": 90.6, "highest_NQR_line_MHz": 48.0}, "Br2": {"Vzz_1e21_V_per_m2": 12.2, "asymmetry": 0.62, "Vzz_axis": "towards a neighbouring Ti", "isotope": "79Br", "quadrupole_coupling_size_MHz": 90.9, "highest_NQR_line_MHz": 48.3}, "Br3": {"Vzz_1e21_V_per_m2": -15.3, "asymmetry": 0.51, "Vzz_axis": "at 88° to its shortest bond (to Ti)", "isotope": "79Br", "quadrupole_coupling_size_MHz": 114, "highest_NQR_line_MHz": 59.5}, "Br4": {"Vzz_1e21_V_per_m2": -16.9, "asymmetry": 0.51, "Vzz_axis": "at 89° to its shortest bond (to Ti)", "isotope": "79Br", "quadrupole_coupling_size_MHz": 126, "highest_NQR_line_MHz": 65.7}}}, "structure": {"cell": {"a": 18.14, "b": 7.374, "c": 12.804, "beta": 135.04}, "sites": [["K", "4i", 0.1864, 0, 0.7736], ["K", "4i", 0.4151, 0, 0.6001], ["Ti", "4i", 0.0346, 0, 0.1906], ["Ti", "4i", 0.1563, 0, 0.1264], ["O", "2a", 0, 0, 0], ["Br", "4i", 0.0618, 0, 0.419], ["Br", "4i", 0.356, 0, 0.291], ["Br", "8j", 0.1165, 0.2456, 0.9397], ["Br", "8j", 0.1805, 0.2451, 0.2994]], "relaxed_in": "r²SCAN+U+rVV10 (U = 1.4 eV on Ti)", "starting_structure": "a guess, made by putting other elements into another crystal's structure, and relaxing or resizing it with learned potentials"}, "ground_state": {"method": "r²SCAN+U+rVV10", "program": "dft", "energy_above_hull_meV_per_atom": 0, "magnetic_order": "antiferromagnetic"}, "notes_on_the_results": {"notes": ["By Löwdin's projections, Br2's p orbital along the axis of Vzz holds 1.79 electrons, and the two across it 1.92 each on average; Br3's p orbital along the axis of Vzz holds 1.93 electrons, and the two across it 1.80 each on average; Br4's p orbital along the axis of Vzz holds 1.94 electrons, and the two across it 1.79 each on average. These counts move charge from anions to cations, so they compare only between sites with like neighbours, and to about 0.03 electron. In our tests an imbalance of under 0.2 electron followed the gradient poorly.", "The remaining notes are on the crystal's structure and ground state.", "Against the structure on which the magnetic orders were first compared, the lowest one's relaxation shifts atoms by up to 0.10 Å.", "The electrons with a U may settle in several states, and this is the lowest that a search found in this cell."]}, "run_times": {"this_property": ["r²SCAN+U+rVV10 single point with electric field gradients (21 atoms, 72 k-points, spin-polarised): 1.8 min on 16 vCPUs (Intel Xeon).", "r²SCAN+U+rVV10 single point (21 atoms, 72 k-points, spin-polarised): 2.2 min on 16 vCPUs (Intel Xeon).", "Together these used 65 vCPU-minutes."]}}